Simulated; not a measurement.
{"formula": "HfTiAl2", "space_group": "P4/mmm", "property": "relaxed structure and formation energy", "method": {"name": "r²SCAN", "program": "dft", "known_error": "On alloys and other crystals with few anions or none in our tests, it missed measured formation enthalpies by 0.05 eV per atom and volumes by 1.5% on average. Its competing phases and elements may have used any of our builds. Put on one zero, their energies agreed within 0.13 meV per atom in nine of ten, but about one magnetic run in fifty ended in another state."}, "notes": ["A learned potential took the relaxation's first steps, and DFT finished it. No distortion of lower symmetry was looked for, except any that an order of spins or orbitals brings, so the crystal may be unstable against one.", "The values with spin–orbit coupling rest on a further run, with no atom moved. All the others leave it out.", "The hull is built from a list of measured and predicted phases of these elements, in the same method. Most of those were relaxed by a learned potential and then loosely by DFT, which in a few left the potential's cell as it was.", "In our tests the cohesive energies of 22 transition metals missed by 0.4 eV per atom on average, and a compound carries its elements' errors in proportion.", "The states at the Fermi level are averaged over about 0.1 eV.", "The formation energy is relative to hcp Hf, ω-Ti (lower in r²SCAN than its usual form) and fcc Al.", "Our list of phases has no other structure of this formula, so none was compared."], "structure": {"cell": {"a": 2.914, "c": 8.174}, "sites": [["Hf", "1a", 0, 0, 0], ["Ti", "1b", 0, 0, 0.5], ["Al", "2h", 0.5, 0.5, 0.2608]], "relaxed_in": "r²SCAN", "before_relaxation": {"source": "a calculated one from the Alexandria database", "space_group": "P4/mmm", "cell": {"a": 2.935, "c": 8.136}, "sites": [["Hf", "1a", 0, 0, 0], ["Ti", "1b", 0, 0, 0.5], ["Al", "2h", 0.5, 0.5, 0.2615]]}}, "values": {"formation_energy_eV_per_atom": -0.4, "energy_above_hull_meV_per_atom": 69, "cohesive_energy_eV_per_atom": 4.96, "band_gap_eV": 0.0, "states_at_fermi_level_per_eV_per_atom": 0.75, "unenhanced_sommerfeld_coefficient_mJ_per_K2_per_mol_of_atoms": 1.76, "density_g_per_cm3": 6.7, "volume_Å3_per_atom": 17.36, "magnetic_order": "none", "list_of_orders": [{"order": "spins opposed in all of the Ti–Ti pairs at 2.91 Å (0.2 μB on Ti)", "energy_meV_per_magnetic_atom": -0.8}, {"order": "no moments", "energy_meV_per_magnetic_atom": 0}], "formation_energy_with_spin_orbit_eV_per_atom": -0.399, "band_gap_with_spin_orbit_eV": 0.0, "states_at_fermi_level_with_spin_orbit_per_eV_per_atom": 0.75, "dimensions_of_bonding": 3, "is_polar": false, "nearest_neighbours_Å": {"Ti–Al": 2.84, "Hf–Hf": 2.91}, "neighbours": {"Hf": "4 Hf at 2.91 Å and 8 Al at 2.97 Å [cuboctahedron]", "Ti": "8 Al at 2.84 Å and 4 Ti at 2.91 Å [cuboctahedron]", "Al": "4 Ti at 2.84 Å, 4 Al at 2.91 Å and 4 Hf at 2.97 Å [cuboctahedron]"}, "lowest_mixture_of_other_formulas": [{"formula": "Hf2Ti2Al3", "space_group": "P6/mmm", "share_of_atoms": 0.583, "formation_energy_eV_per_atom": -0.457, "structure_is_by_analogy": true}, {"formula": "HfAl2", "space_group": "P6_3/mmc", "share_of_atoms": 0.25, "formation_energy_eV_per_atom": -0.512, "structure_is_from": "the Materials Project"}, {"formula": "TiAl", "space_group": "P4/mmm", "share_of_atoms": 0.167, "formation_energy_eV_per_atom": -0.444, "structure_is_from": "the Materials Project"}], "energy_above_that_mixture_meV_per_atom": 69}, "notes_on_the_results": {"notes": ["This is the lowest state found from eight collinear starts. The list's distances and energies, per Ti, are from rougher runs with fewer k-points, on the structure relaxed from parallel spins. With the two compared states relaxed and with the full k-points, none of them keeps its moments."]}, "run_times": {"relaxation_and_ground_state": ["The learned potential PET-MAD, first guess at the structure, which DFT may not use (4 atoms): 12 s on 4 vCPUs (Intel Xeon).", "r²SCAN single point, 12 runs: from 4 s (4 atoms, 432 k-points, light settings) to 22 s (8 atoms, 288 k-points, spin-polarised, light settings) on 4 vCPUs, summing to 2.2 min.", "r²SCAN single point, 2 runs (8 atoms, 1,600 k-points, spin-polarised): 25 to 48 s each on 16 vCPUs (Intel Xeon).", "r²SCAN relaxation, 2 runs (4 atoms, 588 k-points, spin-polarised, 5 steps): 14 to 16 s each on 4 vCPUs.", "r²SCAN relaxation, 2 runs (4 atoms, 5 steps): 10 s (3,200 k-points) and 11 s (3,072 k-points) on 16 vCPUs (Intel Xeon).", "r²SCAN single point with band energies (4 atoms, 600 k-points, bands at 288 k-points): 12 s on 4 vCPUs (Intel Xeon).", "r²SCAN single point with density of states (4 atoms, 2,000 k-points): 15 s on 4 vCPUs (Intel Xeon).", "r²SCAN+SOC single point with density of states (4 atoms, 2,000 k-points): 14 s on 16 vCPUs (Intel Xeon).", "Together these used 42 vCPU-minutes."]}}